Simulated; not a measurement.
{"formula": "Tb2RuB6", "space_group": "Pbam", "property": "vacancy", "of": {"defect": "B vacancy", "site": ["B", "4h", 0.1129, 0.9687, 0.5], "charge": 0}, "method": {"name": "r²SCAN supercell, relaxed in a fixed cell", "program": "our DFT code", "known_error": "In 25 pure metals the vacancy's energy was 0.3 eV from the measured one on average and up to 1.1 eV off; no alloy or metallic compound was checked, and of magnetic compounds only two oxides, whose O vacancies were 0.3 and 0.9 eV too high."}, "notes": ["It is in a supercell of 108 atoms that repeats every 9.9 Å.", "The 4f electrons of Tb are held in the core, so their moments are left out, and their number can't change beside a vacancy.", "In the compound the chemical potential of B is at most its element's, and wherever it is lower, the vacancy costs less by as much.", "An element's sites are numbered in the order in which the structure lists them.", "The remaining notes are on the crystal's structure and ground state.", "Tb is calculated as trivalent, with its 4f electrons held in the core, so their moment and levels are left out. Its PAW file is pslibrary's, regenerated with an added f projector that was set by agreement with VASP."], "structure": {"cell": {"a": 9.169, "b": 11.527, "c": 3.676}, "sites": [["Tb", "4g", 0.056, 0.1272, 0], ["Tb", "4g", 0.1766, 0.4138, 0], ["Ru", "4g", 0.1379, 0.6786, 0], ["B", "4h", 0.0152, 0.2871, 0.5], ["B", "4h", 0.054, 0.5677, 0.5], ["B", "4h", 0.1129, 0.9687, 0.5], ["B", "4h", 0.1327, 0.814, 0.5], ["B", "4h", 0.2099, 0.2328, 0.5], ["B", "4h", 0.2468, 0.5802, 0.5]], "relaxed_in": "r²SCAN", "starting_structure": "a calculated one from the Materials Project"}, "values": {"formation_energy_with_its_atom_put_in_its_element_eV": 2.49, "the_same_with_no_atom_moved_eV": 3.32, "element_as": "α-rhombohedral B (space group R-3m)", "change_of_net_moment_without_4f_moments_muB": 0.0}, "ground_state": {"method": "r²SCAN", "program": "our DFT code", "energy_above_hull_meV_per_atom": 0, "magnetic_order_without_4f_moments": "none"}, "notes_on_the_results": {"notes": ["Of the sites that DFT relaxed, the cheapest is B3.", "Relaxing moves the nearest atoms: 2 B by 0.20 Å outwards.", "A learned potential (PET-OMat) gave DFT its first guesses, and found no other low minimum by pushing the atoms around this vacancy. Also relaxed: B5, 0.78 eV higher (its largest move is B's 0.20 Å); B1, 0.85 eV higher (its largest move is B's 0.20 Å). That comparison is only on the relaxation's coarser k-points. Further sites were relaxed only with that potential, which puts B6, B4 and B2 higher, though it can misrank them."]}, "run_times": {"this_property": ["The learned potential PET-OMat, relaxations of a supercell with a vacancy (107 atoms, 6 defect positions): 34 s on 16 vCPUs (Intel Xeon).", "Our DFT code, r²SCAN relaxation in a fixed cell, 4 runs (16 k-points): from 2.2 min (107 atoms, 6 steps) to 3.6 min (108 atoms, 5 steps) on 16 vCPUs (Intel Xeon), summing to 11 min.", "Our DFT code, r²SCAN single point, 11 runs: from 47 s (107 atoms, 16 k-points) to 7.8 min (107 atoms, 120 k-points) on 16 vCPUs (Intel Xeon), summing to 30 min.", "Our DFT code, r²SCAN single point (36 atoms, 48 k-points): 33 s on 4 vCPUs (Intel Xeon).", "Together these used 11 vCPU-hours.", "Its runs, timed or not, include those on the perfect crystal, but not any shared ones behind its element's energy."]}}